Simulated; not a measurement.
{"formula": "Ca2LaAl6", "space_group": "P6/mmm", "property": "plasma frequency and Fermi velocity", "method": {"name": "r²SCAN", "program": "The DFT code and BoltzTraP2 26.3.1", "known_error": "In our tests on 28 metals, its plasma frequencies missed the measured ones by 13% in the median and were mostly too high, most of all in the magnets Fe and FeSn, at 1.7 and 2.6 times the measured."}, "notes": ["BoltzTraP2 interpolated the bands from 108 irreducible k-points. The sums over the Fermi surface are at 300 K, without spin–orbit coupling. The plasma frequency is Drude's, unscreened. All electrons are taken to have one mean free path λ, which isn't calculated. Correlations that make electrons heavier are left out."], "values": {"plasma_frequency_eV": 4.2, "rms_fermi_velocity_1e5_m_per_s": 5.83, "resistivity_times_mean_free_path_1e-16_ohm_m2": 17.1, "lowest_plasma_frequency_eV": 3.46, "highest_plasma_frequency_eV": 5.39, "resistivity_times_mean_free_path_along_best_axis_1e-16_ohm_m2": 10.7, "resistivity_times_mean_free_path_along_worst_axis_1e-16_ohm_m2": 24.3}, "structure": {"cell": {"a": 7.989, "c": 3.825}, "sites": [["Ca", "2c", "1/3", "2/3", 0], ["La", "1a", 0, 0, 0], ["Al", "6k", 0.3346, 0, 0.5]], "relaxed_in": "r²SCAN", "starting_structure": "a calculated one from the Alexandria database"}, "ground_state": {"method": "r²SCAN", "program": "dft", "energy_above_hull_meV_per_atom": 78, "magnetic_order": "none"}, "notes_on_the_results": {"notes": ["The plasma frequency is 3.46 eV in the ab plane and 5.39 along c, with a root mean square of 4.20. On their own k-mesh, these sums have 0.47 states per eV and atom at the Fermi level.", "The resistivity times λ is 24.3 × 10⁻¹⁶ Ω m² in the ab plane and 10.7 along c, with a harmonic mean of 17.1."]}, "run_times": {"this_property": ["r²SCAN single point with band energies (9 atoms, 250 k-points, bands at 49 k-points): 18 s on 4 vCPUs (Intel Xeon).", "r²SCAN single point with band energies, 2 runs (9 atoms, 250 k-points): 6 s (bands at 108 k-points) and 8 s (bands at 320 k-points) on 16 vCPUs (AMD EPYC).", "BoltzTraP2, band interpolation and Boltzmann transport, 2 runs (9 atoms, 7 bands): 9 s (49 irreducible k-points) and 9 s (108 irreducible k-points) on 4 vCPUs (AMD EPYC).", "Together these used 6.1 vCPU-minutes."]}}